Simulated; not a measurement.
{"formula": "NbSbO4", "space_group": "Pnna", "property": "spin–orbit splittings at the band edges", "method": {"name": "r²SCAN with spin–orbit coupling", "program": "dft", "known_error": "In our tests on 11 semiconductors with no atom heavier than tellurium, r²SCAN's split-off energies were typically 5% under the measured ones (in Carrier and Wei, arXiv:cond-mat/0403409), while its gaps are usually too narrow, and its spin splittings have had only one test against measurement (Sakano et al., arXiv:1205.3005)."}, "notes": ["The bands, and so the gap, were made self-consistent with spin–orbit coupling, with no atom moved.", "The crystal has an inversion, which with time reversal keeps every level twofold, so no band's spins are split.", "Coordinates of k are in the reciprocal axes of the conventional cell.", "The remaining notes are on the crystal's structure and ground state.", "The gap in r²SCAN is typically 20 to 30% too narrow, by our tests."], "structure": {"cell": {"a": 5.585, "b": 11.889, "c": 4.994}, "sites": [["Nb", "4d", 0.1358, 0.25, 0.25], ["Sb", "4c", 0.25, 0, 0.6929], ["O", "8e", 0.0792, 0.0949, 0.4175], ["O", "8e", 0.1537, 0.6991, 0.5078]], "relaxed_in": "r²SCAN", "starting_structure": "a calculated one from the Materials Project"}, "values": {"r²SCAN_gap_without_the_coupling_eV": 2.82, "r²SCAN_gap_with_the_coupling_eV": 2.81, "valence_top_at": "near k = (0, 0, 0.18)", "conduction_bottom_at": "near k = (0.5, 0.15, 0.5)", "valence_spin_splitting_meV": 0, "valence_spin_splitting_coefficient_α_eV_Å": 0, "conduction_spin_splitting_meV": 0, "conduction_spin_splitting_coefficient_α_eV_Å": 0}, "measured": ["Measured on NbSbO4 (Pna21): band gap 3.1 eV (powder, diffuse reflectance).", "Measured on SbNbO4 (Pna21): band gap 3.12 eV (powder)."], "ground_state": {"method": "r²SCAN", "program": "dft", "energy_above_hull_meV_per_atom": 0, "magnetic_order": "none"}, "notes_on_the_results": {"notes": ["Without the coupling, neither edge is a threefold level that lies clear of the other bands, so no split-off energy is given."]}, "run_times": {"this_property": ["r²SCAN+SOC single point with band energies (24 atoms, 24 k-points, with a search for the band edges over many further k-points): 18 s on 16 vCPUs (AMD EPYC)."]}}